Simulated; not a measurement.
{"material": "amorphous Dy₀.₈Hf₀.₂O₁.₆ on monolayer WSe₂", "family": "amorphous insulators on monolayer channels", "design": {"channel": "WSe2", "host": "Dy", "guest": "Hf", "share": 0.2, "nitrogen": 0}, "what": "one periodic stack of amorphous Dy₀.₈Hf₀.₂O₁.₆ and monolayer WSe₂, with two interfaces", "formula": "Dy36Hf9W12H8O76Se24", "method": "A stack is periodic, with one perfect trigonal prismatic sheet of 12 formula units between the two faces of a film of the insulator. The film was melted and quenched alone by the learned potential PET-MAD, with every mass set to 25 u, and four hydrogens on each face, which extra anions balance (two H₂O in an oxide). Restraints kept it within 21 Å, the anions apart, and each hydrogen on an anion near its face. That potential, with D3's dispersion, laid the sheet on the film and set the stack's height. Then r²SCAN+rVV10 relaxed its atoms for up to about eight steps at Γ, and r²SCAN at one other k-point lined up the sheet and the film's middle by the potentials at their atoms. The insulator's edges are medians over 3 cells of the glass alone, which PET-MAD quenched and r²SCAN relaxed. They are from PBE0 with 1/ε∞ of exact exchange, in one snapshot of PET-MAD's zero-point and 300 K vibrations. The sheet is cut from the 2H crystal, as r²SCAN+rVV10 relaxes that. Its edges are the free sheet's in HSE06, each moved as spin–orbit coupling moves r²SCAN's. The code is our DFT code, but for the crystal, the spin–orbit shifts and the glass's ε∞, which are VASP's. VASP is version 6.6.1, in our patched build r9 for the channel, and its unpatched build for the permittivity. Stacks and cells of the glass are tested by their structures, with limits of our own, and those that fail are left out of the means. A stack fails if its film flew apart in the melt, if its film is polarised, if it holds a molecule of N₂, or if it partly crystallised. A cell of the glass fails for either of the last two reasons, and also counts as partly crystallised if neighbouring cations' bond-order vectors q₆ overlap by over 0.5 on average. One with a bond between two anions is also run in r²SCAN on 2×2×2 k-points, and fails unless it has a gap of at least 0.5 eV there. Any that fail several tests are counted under only one. The method's own check against measurements was made without these tests. A film counts as polarised if its ions' formal charges, such as −2 for O, add up to a dipole of over 15 e Å, or if its potential varies by over 1 eV with depth. That potential is r²SCAN's at the atoms, less the bulk glass's, averaged over each of six layers 3 Å deep, and without the part that the two surfaces share in the median of this design's films.", "check_against_measurements": {"summary": "This method failed its check, against 20 barriers for holes by photoemission on MoS₂ and WS₂ of one or more layers. A change of insulator was 1.31 eV off (root mean square), where 0.5 was allowed and predicting no change gives 1.28. The values were 1.0 eV off, and the worst, one each of TiO₂ and ZnO, 2.5 eV. Three changes of channel on silica were 0.95 eV off, against 0.57. Six conduction edges by internal photoemission were from 0.4 eV too low to 1.4 eV too high. These figures are from before hydrogen was tethered to the anions in the melt. The channel's gap, which the barrier for electrons subtracts, is unchecked, as are the density, the permittivity and the bonds.", "properties": {}}, "known_limit": "Where our DFT code holds a lanthanide's 4f shell in the core, it uses pslibrary's PAW files with an added f projector. That projector was set by agreement with VASP, so a repeat in VASP isn't wholly independent.", "caveats": ["A stack has a gap if r²SCAN gives it over 0.3 eV at its one k-point. The others are averaged in, and the mean is unsound if they are the majority.", "The learned potential treated Dy as Y. DFT has Dy with its 4f shell in the core, so the edges leave out any 4f levels.", "By our own rule, a cell is partly crystallised if its cations' strongest Bragg peak is over half a perfect crystal's. Glassy ones have 0.15 to 0.4 of it, and some lie between.", "The hybrid's gaps of these glasses can miss those of real films by about 2 eV either way. Silica's is 9.9 eV against a measured 8.9 (Afanas'ev and Stesmans, 2000).", "The quick quench leaves defects in some films, such as molecules of water, or silicon with under four anions."], "caution": "Some of these results are doubtful; see the notes after them.", "this_stack": {"electron_barrier_ev": 3.052, "hole_barrier_ev": 1.006, "r2scan_gap_at_one_k_point_ev": 1.747}, "mean_of_all_stacks": {"electron_barrier_ev": 2.931, "hole_barrier_ev": 1.126, "percent_with_a_gap": 100.0}, "stacks_in_the_mean": "11 of 16", "partly_crystallised": false, "strongest_bragg_peak_of_the_cations": 0.258, "closest_pair_across_without_hydrogen": {"atoms": "Se–O", "angstrom": 3.1}, "hydrogens_on_no_anion": 0, "oxygens_with_two_or_more_hydrogens": 0, "quench_ps": 13.8, "structure_from_learned_potential": {"lattice_angstrom": [[11.424, 0.0, 0.0], [-5.712, 9.894, 0.0], [0.0, 0.0, 24.625]], "sites_fractional": [["W", 0.1784, 0.6677, 0.0491], ["Se", 0.8443, 0.3328, 0.9814], ["Se", 0.8458, 0.3341, 0.1169], ["W", 0.3446, 0.0006, 0.0495], ["Se", 0.012, 0.6676, 0.9812], ["Se", 0.0115, 0.6677, 0.1167], ["W", 0.1749, 0.1635, 0.0477], ["Se", 0.8448, 0.8337, 0.9814], ["Se", 0.844, 0.8331, 0.1166], ["W", 0.3448, 0.5028, 0.0478], ["Se", 0.0095, 0.1662, 0.9806], ["Se", 0.0111, 0.1664, 0.1158], ["W", 0.5115, 0.834, 0.0493], ["Se", 0.177, 0.5009, 0.981], ["Se", 0.1782, 0.5001, 0.1164], ["W", 0.5142, 0.3341, 0.0486], ["Se", 0.1786, 0.9991, 0.9807], ["Se", 0.1773, 0.0004, 0.1167], ["W", 0.678, 0.6671, 0.0486], ["Se", 0.3447, 0.3331, 0.9813], ["Se", 0.3439, 0.3329, 0.1126], ["W", 0.844, 0.9998, 0.0489], ["Se", 0.5125, 0.6688, 0.9808], ["Se", 0.5111, 0.6663, 0.1163], ["W", 0.6785, 0.1672, 0.0497], ["Se", 0.3453, 0.8343, 0.9818], ["Se", 0.3447, 0.8341, 0.117], ["W", 0.8457, 0.5004, 0.0489], ["Se", 0.5124, 0.1669, 0.982], ["Se", 0.512, 0.168, 0.1171], ["W", 0.0116, 0.8344, 0.0488], ["Se", 0.6791, 0.5006, 0.9809], ["Se", 0.6798, 0.5013, 0.1157], ["W", 0.0112, 0.3334, 0.0488], ["Se", 0.6776, 0.0009, 0.9819], ["Se", 0.678, 0.0001, 0.1172], ["O", 0.3634, 0.1826, 0.4326], ["O", 0.7049, 0.8537, 0.7605], ["O", 0.4607, 0.7554, 0.8318], ["Dy", 0.3979, 0.5417, 0.6863], ["Dy", 0.9002, 0.0502, 0.7656], ["Dy", 0.0639, 0.8961, 0.667], ["Dy", 0.1887, 0.4581, 0.3412], ["O", 0.5087, 0.3836, 0.3399], ["Hf", 0.9374, 0.0845, 0.4595], ["Dy", 0.9713, 0.5783, 0.7126], ["O", 0.1953, 0.4909, 0.8316], ["O", 0.5469, 0.5587, 0.7522], ["Hf", 0.3023, 0.2174, 0.6931], ["Dy", 0.504, 0.2423, 0.2674], ["O", 0.2847, 0.0267, 0.7049], ["Dy", 0.9799, 0.7738, 0.8232], ["O", 0.3035, 0.6523, 0.7238], ["O", 0.1272, 0.9199, 0.362], ["O", 0.9652, 0.4484, 0.6319], ["O", 0.202, 0.2857, 0.3587], ["Dy", 0.8901, 0.3648, 0.4057], ["O", 0.9022, 0.8935, 0.3039], ["Hf", 0.3456, 0.0526, 0.7914], ["Dy", 0.6249, 0.0146, 0.4803], ["O", 0.3461, 0.8778, 0.7751], ["O", 0.9617, 0.0599, 0.3836], ["O", 0.6711, 0.3791, 0.5527], ["Dy", 0.5771, 0.6831, 0.4512], ["O", 0.1277, 0.118, 0.6545], ["O", 0.044, 0.2038, 0.2511], ["Dy", 0.7348, 0.2273, 0.7196], ["O", 0.0776, 0.8731, 0.5803], ["O", 0.622, 0.6984, 0.5363], ["Dy", 0.796, 0.244, 0.2783], ["O", 0.3269, 0.51, 0.2734], ["O", 0.3391, 0.5126, 0.4988], ["Dy", 0.5353, 0.5819, 0.3118], ["O", 0.6783, 0.2381, 0.6378], ["O", 0.1184, 0.479, 0.427], ["Dy", 0.62, 0.4069, 0.7952], ["Dy", 0.4806, 0.2338, 0.512], ["Dy", 0.1044, 0.0826, 0.3182], ["O", 0.5636, 0.7174, 0.6465], ["O", 0.7218, 0.7165, 0.3818], ["Dy", 0.8109, 0.2689, 0.5684], ["Dy", 0.2721, 0.6933, 0.4467], ["Hf", 0.0572, 0.3412, 0.6595], ["O", 0.4163, 0.8599, 0.6015], ["O", 0.9769, 0.3806, 0.325], ["O", 0.8674, 0.899, 0.843], ["O", 0.7616, 0.6169, 0.8237], ["O", 0.7304, 0.9234, 0.4358], ["Dy", 0.515, 0.9493, 0.3138], ["O", 0.8513, 0.8903, 0.6498], ["Dy", 0.7357, 0.7149, 0.7038], ["Dy", 0.623, 0.6955, 0.8266], ["O", 0.4721, 0.7942, 0.4834], ["Dy", 0.1242, 0.4213, 0.5195], ["O", 0.4668, 0.05, 0.8579], ["O", 0.785, 0.1359, 0.7962], ["O", 0.2847, 0.1734, 0.2586], ["O", 0.7292, 0.0651, 0.3345], ["O", 0.7684, 0.6162, 0.2824], ["Dy", 0.2579, 0.3455, 0.8099], ["Dy", 0.2861, 0.9101, 0.5465], ["O", 0.7453, 0.441, 0.7223], ["O", 0.128, 0.7398, 0.6609], ["Hf", 0.291, 0.9742, 0.4054], ["O", 0.7748, 0.3619, 0.84], ["Dy", 0.658, 0.4159, 0.638], ["O", 0.8745, 0.663, 0.5191], ["O", 0.5888, 0.801, 0.311], ["O", 0.2002, 0.8392, 0.465], ["Dy", 0.0124, 0.6313, 0.5759], ["O", 0.9443, 0.7765, 0.7374], ["O", 0.5718, 0.0957, 0.2513], ["Hf", 0.2699, 0.6755, 0.7993], ["Dy", 0.3246, 0.3609, 0.4311], ["O", 0.9233, 0.4522, 0.514], ["O", 0.4522, 0.1025, 0.3511], ["O", 0.8265, 0.6314, 0.6359], ["O", 0.5765, 0.9874, 0.7059], ["O", 0.4513, 0.3715, 0.6563], ["Dy", 0.8216, 0.7835, 0.568], ["Dy", 0.5722, 0.9649, 0.7948], ["O", 0.4068, 0.565, 0.3883], ["O", 0.9792, 0.3912, 0.7348], ["O", 0.3122, 0.1211, 0.5639], ["O", 0.1326, 0.2286, 0.4863], ["O", 0.5688, 0.4405, 0.4561], ["O", 0.0098, 0.2583, 0.5837], ["O", 0.5015, 0.4344, 0.2298], ["Hf", 0.7682, 0.4915, 0.4829], ["Dy", 0.6896, 0.9585, 0.6411], ["Dy", 0.3511, 0.8573, 0.6835], ["Dy", 0.1162, 0.1098, 0.5648], ["O", 0.7212, 0.3685, 0.2334], ["Dy", 0.9013, 0.7205, 0.3535], ["Dy", 0.9693, 0.355, 0.8209], ["O", 0.1688, 0.9687, 0.8264], ["O", 0.702, 0.0469, 0.5612], ["O", 0.3554, 0.238, 0.7738], ["Dy", 0.2725, 0.3377, 0.2263], ["O", 0.9324, 0.9728, 0.5217], ["O", 0.2016, 0.6546, 0.5373], ["O", 0.0488, 0.212, 0.8183], ["O", 0.8612, 0.2022, 0.47], ["O", 0.8623, 0.5456, 0.4095], ["O", 0.4492, 0.0381, 0.4899], ["O", 0.0729, 0.6434, 0.7983], ["O", 0.6741, 0.2763, 0.4548], ["O", 0.2425, 0.481, 0.6204], ["Hf", 0.5618, 0.2853, 0.3899], ["O", 0.4726, 0.4577, 0.8546], ["O", 0.2197, 0.3395, 0.7184], ["Hf", 0.7695, 0.9134, 0.3512], ["O", 0.5541, 0.1801, 0.7706], ["O", 0.7108, 0.3031, 0.3436], ["Dy", 0.422, 0.679, 0.5647], ["O", 0.3485, 0.8416, 0.3777], ["O", 0.8797, 0.152, 0.6843], ["H", 0.577, 0.4751, 0.2053], ["H", 0.8013, 0.6922, 0.2579], ["H", 0.7545, 0.4597, 0.2475], ["H", 0.9995, 0.1416, 0.2215], ["H", 0.4724, 0.4411, 0.8931], ["H", 0.9123, 0.9581, 0.8733], ["H", 0.7137, 0.2672, 0.8477], ["H", 0.4198, 0.9953, 0.8889]]}, "structure_after_r2scan": {"lattice_angstrom": [[11.424, 0.0, 0.0], [-5.712, 9.894, 0.0], [0.0, 0.0, 24.625]], "sites_fractional": [["W", 0.2426, 0.6447, 0.0409], ["Se", 0.9093, 0.3115, 0.9726], ["Se", 0.9095, 0.3118, 0.1085], ["W", 0.4104, 0.9798, 0.0411], ["Se", 0.0761, 0.6443, 0.9725], ["Se", 0.0751, 0.644, 0.1086], ["W", 0.2403, 0.1425, 0.0403], ["Se", 0.9098, 0.8105, 0.9723], ["Se", 0.9086, 0.811, 0.108], ["W", 0.4097, 0.4784, 0.0403], ["Se", 0.0755, 0.1444, 0.9719], ["Se", 0.0752, 0.1439, 0.1083], ["W", 0.5757, 0.812, 0.0406], ["Se", 0.2428, 0.4781, 0.9727], ["Se", 0.2427, 0.4769, 0.1084], ["W", 0.5784, 0.3118, 0.0411], ["Se", 0.242, 0.977, 0.9732], ["Se", 0.2421, 0.9777, 0.1088], ["W", 0.7424, 0.6437, 0.04], ["Se", 0.4096, 0.309, 0.9735], ["Se", 0.4075, 0.3094, 0.1076], ["W", 0.9089, 0.978, 0.04], ["Se", 0.5767, 0.6463, 0.9724], ["Se", 0.5763, 0.6449, 0.1082], ["W", 0.7423, 0.1449, 0.041], ["Se", 0.4086, 0.8122, 0.9731], ["Se", 0.4095, 0.812, 0.1088], ["W", 0.9082, 0.4782, 0.0405], ["Se", 0.5774, 0.1458, 0.9729], ["Se", 0.5772, 0.1455, 0.1097], ["W", 0.0761, 0.8107, 0.0407], ["Se", 0.7422, 0.4775, 0.972], ["Se", 0.743, 0.4793, 0.1089], ["W", 0.0759, 0.3107, 0.0404], ["Se", 0.7416, 0.9786, 0.9725], ["Se", 0.7427, 0.978, 0.1085], ["O", 0.3489, 0.1919, 0.4343], ["O", 0.6804, 0.8587, 0.7612], ["O", 0.4359, 0.7628, 0.8355], ["Dy", 0.3747, 0.5477, 0.689], ["Dy", 0.8729, 0.056, 0.7668], ["Dy", 0.0417, 0.9013, 0.6702], ["Dy", 0.1762, 0.4621, 0.3433], ["O", 0.5008, 0.3952, 0.3402], ["Hf", 0.9232, 0.0926, 0.4622], ["Dy", 0.9446, 0.582, 0.7141], ["O", 0.1698, 0.4957, 0.8338], ["O", 0.5283, 0.5663, 0.7537], ["Hf", 0.2799, 0.2237, 0.696], ["Dy", 0.5042, 0.2553, 0.2707], ["O", 0.2608, 0.0316, 0.7082], ["Dy", 0.9515, 0.7744, 0.8244], ["O", 0.2821, 0.658, 0.7273], ["O", 0.1148, 0.9268, 0.3644], ["O", 0.9433, 0.4546, 0.6339], ["O", 0.1892, 0.2919, 0.363], ["Dy", 0.8749, 0.3715, 0.4081], ["O", 0.8906, 0.9055, 0.3056], ["Hf", 0.3174, 0.0564, 0.7948], ["Dy", 0.6108, 0.0243, 0.4818], ["O", 0.3183, 0.8819, 0.7775], ["O", 0.9506, 0.0663, 0.3868], ["O", 0.6554, 0.3852, 0.5545], ["Dy", 0.5625, 0.6925, 0.4539], ["O", 0.1059, 0.1236, 0.6575], ["O", 0.0484, 0.213, 0.249], ["Dy", 0.7081, 0.2317, 0.7227], ["O", 0.0606, 0.8817, 0.5835], ["O", 0.6042, 0.7034, 0.5394], ["Dy", 0.7853, 0.2477, 0.2817], ["O", 0.3174, 0.5078, 0.2754], ["O", 0.3212, 0.5233, 0.501], ["Dy", 0.5223, 0.5922, 0.316], ["O", 0.6557, 0.2444, 0.6404], ["O", 0.1033, 0.4841, 0.429], ["Dy", 0.5947, 0.4137, 0.7976], ["Dy", 0.4645, 0.24, 0.5136], ["Dy", 0.0971, 0.0922, 0.3214], ["O", 0.5403, 0.7241, 0.6492], ["O", 0.7089, 0.7251, 0.3839], ["Dy", 0.7918, 0.2764, 0.5714], ["Dy", 0.2579, 0.6992, 0.4495], ["Hf", 0.0341, 0.3467, 0.6618], ["O", 0.3984, 0.8672, 0.6048], ["O", 0.9641, 0.3846, 0.3279], ["O", 0.8475, 0.9068, 0.8424], ["O", 0.7338, 0.6191, 0.8314], ["O", 0.7162, 0.9297, 0.4391], ["Dy", 0.5029, 0.9583, 0.3183], ["O", 0.8301, 0.897, 0.6516], ["Dy", 0.7122, 0.7209, 0.7038], ["Dy", 0.5976, 0.7021, 0.8262], ["O", 0.4584, 0.8033, 0.4865], ["Dy", 0.1048, 0.428, 0.5221], ["O", 0.4276, 0.0412, 0.863], ["O", 0.7603, 0.1417, 0.7992], ["O", 0.2836, 0.1835, 0.2624], ["O", 0.7161, 0.0748, 0.3405], ["O", 0.751, 0.6263, 0.2817], ["Dy", 0.2296, 0.3487, 0.8116], ["Dy", 0.2704, 0.9172, 0.5489], ["O", 0.7173, 0.4432, 0.7246], ["O", 0.1054, 0.7442, 0.6638], ["Hf", 0.2789, 0.9821, 0.4089], ["O", 0.75, 0.3671, 0.8417], ["Dy", 0.6357, 0.4218, 0.6395], ["O", 0.8573, 0.6685, 0.5222], ["O", 0.577, 0.8111, 0.314], ["O", 0.1847, 0.8453, 0.4676], ["Dy", 0.9957, 0.6389, 0.5787], ["O", 0.9167, 0.7743, 0.7393], ["O", 0.5625, 0.1015, 0.254], ["Hf", 0.2449, 0.6816, 0.8022], ["Dy", 0.3088, 0.3696, 0.4361], ["O", 0.9072, 0.4591, 0.516], ["O", 0.4405, 0.1114, 0.3541], ["O", 0.8083, 0.637, 0.6384], ["O", 0.552, 0.9947, 0.7097], ["O", 0.4289, 0.3771, 0.659], ["Dy", 0.8051, 0.7916, 0.5699], ["Dy", 0.5455, 0.9741, 0.7988], ["O", 0.3921, 0.5723, 0.391], ["O", 0.953, 0.394, 0.7363], ["O", 0.2959, 0.1279, 0.5657], ["O", 0.1173, 0.2374, 0.4899], ["O", 0.5523, 0.4474, 0.4582], ["O", 0.9886, 0.2644, 0.5865], ["O", 0.502, 0.4378, 0.2247], ["Hf", 0.7534, 0.4986, 0.4849], ["Dy", 0.6646, 0.9648, 0.6441], ["Dy", 0.3265, 0.8608, 0.6865], ["Dy", 0.0992, 0.1155, 0.5678], ["O", 0.7226, 0.3713, 0.2308], ["Dy", 0.8867, 0.7276, 0.3542], ["Dy", 0.9445, 0.3622, 0.8221], ["O", 0.1419, 0.9716, 0.8311], ["O", 0.6811, 0.054, 0.5635], ["O", 0.3351, 0.2453, 0.7763], ["Dy", 0.2754, 0.3435, 0.2255], ["O", 0.9173, 0.9791, 0.5236], ["O", 0.1856, 0.6626, 0.5399], ["O", 0.0213, 0.215, 0.8214], ["O", 0.8468, 0.2103, 0.4725], ["O", 0.8444, 0.552, 0.4105], ["O", 0.4312, 0.0443, 0.4905], ["O", 0.045, 0.6438, 0.8005], ["O", 0.6598, 0.2834, 0.4559], ["O", 0.2196, 0.4865, 0.6236], ["Hf", 0.5471, 0.295, 0.392], ["O", 0.4421, 0.4651, 0.8546], ["O", 0.1961, 0.3443, 0.7213], ["Hf", 0.7579, 0.9225, 0.3546], ["O", 0.5304, 0.1803, 0.7788], ["O", 0.6946, 0.3117, 0.3429], ["Dy", 0.4051, 0.6868, 0.5673], ["O", 0.336, 0.8497, 0.3812], ["O", 0.8511, 0.1553, 0.6865], ["H", 0.5987, 0.502, 0.2252], ["H", 0.7852, 0.7039, 0.2578], ["H", 0.7635, 0.4659, 0.2408], ["H", 0.9906, 0.138, 0.2257], ["H", 0.4447, 0.4547, 0.8933], ["H", 0.904, 0.9748, 0.8686], ["H", 0.6872, 0.2702, 0.8433], ["H", 0.3679, 0.9709, 0.8877]]}, "definitions": "The barrier for holes is the channel's valence edge less the insulator's, and that for electrons is the insulator's conduction edge less the channel's. By our own rule, the glass's valence edge passes over one filled level for every 20 anions, which in oxides usually puts it 0.2 to 0.7 eV under the highest, and with nitrogen can put it further. Its conduction edge passes over up to as many empty levels that are spread over fewer than ten atoms.", "notes_on_the_results": {"caveats": ["The barriers rest on the dipoles of the film's faces, which the potential and the assumed amount of hydrogen set, and the standard errors leave that out. The potential feels no long-range field, and nothing keeps a film unpolarised. So a stack's barriers are for the film's middle, between faces whose own can differ by up to 1 eV in the stacks that count. An insulator that is grown on a sheet may meet it quite differently, and its screening of the sheet's gap isn't included."]}, "run_times": ["r²SCAN and HSE06 on the channel in our DFT code, 2 runs (3 to 12 atoms): 24 to 45 s each on 16 vCPUs (AMD EPYC, Intel Xeon).", "melt, quench and vibrations of the glass with PET-MAD, 6 runs (104 atoms): 1,430 to 1,929 s each on 4 vCPUs (AMD EPYC).", "r²SCAN relaxation of the glass in our DFT code, 6 runs (104 atoms): 166 to 786 s each on 16 vCPUs (AMD EPYC, Intel Xeon).", "levels of the glass in our DFT code, once with HSE06 and twice with dielectric-dependent PBE0, 6 runs (104 atoms): 301 to 602 s each on 16 vCPUs (AMD EPYC, Intel Xeon).", "melt and quench of the film with PET-MAD, 16 runs (129 atoms): 1,291 to 2,322 s each on 4 vCPUs (AMD EPYC, Intel Xeon).", "relaxation of the sheet on the film with PET-MAD and D3, 16 runs (165 atoms): 507 to 794 s each on 4 vCPUs (AMD EPYC).", "r²SCAN+rVV10 relaxation of the stack in our DFT code, 16 runs (165 atoms): 110 to 261 s each on 16 vCPUs (AMD EPYC, Intel Xeon)."]}